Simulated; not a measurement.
{"formula": "Ho2O2(CN2)", "space_group": "P-3m1", "property": "relaxed structure and formation energy", "method": {"name": "r²SCAN", "program": "our DFT code", "known_error": "On compounds of trivalent lanthanides with 4f in the core in our tests, it missed measured volumes by 1.5% and five formation enthalpies by 0.1 eV per atom on average. Its competing phases and elements may have used one too. Put on one zero, their energies agreed within 0.13 meV per atom in nine of ten, but about one magnetic run in fifty ended in another state."}, "notes": ["A learned potential took the relaxation's first steps, and DFT finished it. No distortion of lower symmetry was looked for, except any that an order of spins or orbitals brings, so the crystal may be unstable against one.", "The hull is built from a list of measured and predicted phases of these elements, in the same method. Most of those were relaxed by a learned potential and then loosely by DFT, which in a few left the potential's cell as it was.", "Ho is calculated as trivalent, with its 4f electrons held in the core, so their moment and levels are left out. Its PAW file is pslibrary's, regenerated with an added f projector that was set by agreement with VASP.", "The gap in r²SCAN is usually too narrow, but the 4f levels that are left out, above all Pr's and Tb's, can really lie inside a wide gap, and make the real one narrower still."], "values": {"formation_energy_eV_per_atom": -2.442, "energy_above_hull_meV_per_atom": 0, "band_gap_eV": 4.37, "gap_is_direct": true, "least_direct_gap_eV": 4.37, "density_g_per_cm3": 7.0, "volume_Å3_per_atom": 13.62, "magnetic_order_without_4f_moments": "none", "dimensions_of_bonding": 3, "is_polar": false, "nearest_neighbours_Å": {"C–N": 1.23, "Ho–O": 2.21}, "neighbours": {"Ho": "4 O (3 at 2.21 and 1 at 2.27 Å) and 3 N at 2.55 Å", "C": "2 N at 1.23 Å (180° apart)", "O": "4 Ho (3 at 2.21 and 1 at 2.27 Å)", "N": "1 C at 1.23 Å and 3 Ho at 2.55 Å"}, "shortest_distances_of_other_pairs_Å": {"Ho–Ho": 3.57}, "lowest_mixture_of_other_formulas": [{"formula": "Ho2(CN2)3", "space_group": "C2/m", "share_of_atoms": 0.524, "formation_energy_eV_per_atom": -0.949, "structure_is_by_analogy": true}, {"formula": "Ho2O3", "space_group": "Ia-3", "share_of_atoms": 0.476, "formation_energy_eV_per_atom": -3.938, "structure_is_from": "the Materials Project"}], "energy_above_that_mixture_meV_per_atom": -70}, "structure": {"cell": {"a": 3.679, "c": 8.131}, "sites": [["Ho", "2d", "1/3", "2/3", 0.3233], ["C", "1a", 0, 0, 0], ["O", "2d", "1/3", "2/3", 0.6026], ["N", "2c", 0, 0, 0.1509]], "relaxed_in": "r²SCAN", "before_relaxation": {"source": "a calculated one from the Materials Project", "space_group": "P-3m1", "cell": {"a": 3.713, "c": 8.181}, "sites": [["Ho", "2d", "1/3", "2/3", 0.3234], ["C", "1a", 0, 0, 0], ["O", "2d", "1/3", "2/3", 0.6028], ["N", "2c", 0, 0, 0.1511]]}}, "notes_on_the_results": {"notes": ["The formation energy is relative to hcp Ho (with weak ferromagnetic 5d moments in r²SCAN; another order or stacking of that metal may lie slightly lower), graphite, O₂ molecules and N₂ molecules.", "An estimate puts this formula's other structure higher. It rests on a stored DFT result in VASP's r²SCAN, shifted by a fit to the scale of our DFT code's r²SCAN. Only the shift depends on a structure that a learned potential relaxed. The nearest is in space group P6_3/mmc, and is estimated to lie about 5 meV per atom higher.", "The relaxed crystal is itself among the listed phases, one from the Materials Project, and the Materials Project or the COD lists a sample in its space group.", "Formation energies here have false steps from one lanthanide to the next. In our tests against measurement, and relative to La₂O₃, the sesquioxides in plain r²SCAN are bound too weakly by 0.4 eV for each Pr, 0.25 for Nd and 0.1 for Sm, and too strongly for Tb to Tm. The steps are smaller in alloys. The energy above the hull mostly cancels these steps. These calculations overstate the lanthanides' contraction. In our r²SCAN tests against measured cells, insulators' volumes were typically 2% too large with Pr or Nd and 1 to 2% too small with Dy to Tm, against 0.5% too large with Y, La or Lu.", "No moments survive from a start with parallel spins.", "The band gap is direct, at Γ. The valence bands are as high at a point near k = (0.05, 0, 0.1), to within 0.01 eV. Here k is in the reciprocal axes of the conventional cell."]}, "run_times": {"relaxation_and_ground_state": ["Our DFT code, r²SCAN single point, 2 runs (7 atoms): 5 s (108 k-points, spin-polarised) and 6 s (500 k-points) on 4 vCPUs (AMD EPYC).", "Our DFT code, r²SCAN relaxation (7 atoms, 108 k-points, 5 steps): 7 s on 4 vCPUs (AMD EPYC).", "Our DFT code, r²SCAN single point with band energies, 5 runs (7 atoms, 108 k-points): from 4 s (bands at 4 k-points) to 8 s (bands at 99 k-points) on 4 vCPUs (AMD EPYC), summing to 26 s.", "Together these used 2.9 vCPU-minutes."]}}